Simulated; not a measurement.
{"formula": "AgRhF6", "space_group": "P2_1/c", "property": "lattice thermal conductivity", "of": {"temperature_K": 300}, "method": {"name": "the phonons' Boltzmann equation by relaxation times, with three-phonon and isotope scattering but none by spins, and wave-like tunnelling between branches, on forces from r²SCAN", "program": "The DFT code and phono3py 4.13, with our own scripts for the force constants", "known_error": "In our tests near 300 K, some in PBEsol, crystals that were too anharmonic for this method or had imaginary modes came out at 0.3 to 4 times the measured value."}, "notes": ["The crystal is taken as perfectly ordered, and any mixing of its elements on one kind of site, as in a solid solution, would usually lower the conductivity, and greatly if their masses differ widely.", "The forces are those of the ferromagnetic state that was calculated, at 0 K. Heat that the spins carry is left out, and so is their scattering of phonons. That scattering would lower the lattice's part, above all where the spins are disordered. In our test at 300 K, MnF₂, MnO and MnTe, and NiO and Fe₂O₃ with a U, came out at 0.7 to 1.4 times their measured conductivities, but Cr₂O₃ at 3.4 times.", "An element's sites are numbered in the order in which the structure lists them.", "Wavevectors q are in the reciprocal axes of the conventional cell.", "The remaining notes are on the crystal's structure and ground state.", "r²SCAN can choose the wrong magnetic order, or give one to a crystal that really has none."], "caution": "Some of these results are doubtful; see the notes after them.", "values": {"conductivity_W_per_m_K": null}, "structure": {"cell": {"a": 4.96, "b": 5.581, "c": 9.525, "beta": 122.36}, "sites": [["Ag", "2a", 0, 0, 0], ["Rh", "2d", 0.5, 0, 0.5], ["F", "4e", 0.1107, 0.1604, 0.4298], ["F", "4e", 0.274, 0.6981, 0.4236], ["F", "4e", 0.4373, 0.0515, 0.2895]], "relaxed_in": "r²SCAN", "starting_structure": "a calculated one from the Alexandria database"}, "ground_state": {"method": "r²SCAN", "program": "dft", "energy_above_hull_meV_per_atom": 0, "magnetic_order": "ferromagnetic"}, "notes_on_the_results": {"notes": ["The conductivity isn't settled, since the fitted force constants give imaginary phonons, among them one of 11i cm⁻¹ at q = (0, 0, 1/3) (in the Brillouin zone of P2_1/c), moving the atoms mostly along b, with 36% of its kinetic energy on F (12% on F2 and 12% on F3), 33% on Ag and 31% on Rh, so the crystal may be unstable at 0 K in this method, though the error from the fit or the k-points can be as large in a soft mode.", "With the imaginary modes simply left out, phono3py gives 2.5 W/(m K) at 300 K, as a mean over directions, with principal values from 1.5 to 3.4. That is by relaxation times and tunnelling, and without four-phonon scattering. It may be far off, and counts as no value. In our test in DFT, five real crystals with modes of up to 110i cm⁻¹ came out at 0.3 to 1.9 times their measured conductivities.", "A separate calculation of its harmonic spectrum, by frozen waves, found no imaginary mode at its own wavevectors.", "The remaining notes are on the crystal's structure and ground state.", "Without a U, the gap in r²SCAN of a compound with moments on an open d shell can be several times too narrow.", "The ground state leaves out spin–orbit coupling, which is strong on Rh, and can change or remove the moments, and with them the order and any gap."]}, "run_times": {"this_property": ["Drawing of randomly displaced supercells: 2 s on 4 vCPUs (AMD EPYC).", "r²SCAN single point, 90 runs (spin-polarised): from 64 s (48 atoms, 36 k-points) to 11 min (80 atoms, 48 k-points) on 16 vCPUs, summing to 5.4 h.", "phono3py, harmonic phonons, after a fit of force constants to given forces (16 atoms, 495 q-points): 82 s on 16 vCPUs (AMD EPYC).", "phono3py, phonon Boltzmann transport by relaxation times with three-phonon scattering, after a fit of force constants to given forces (16 atoms, 495 q-points): 4.0 min on 16 vCPUs (Intel Xeon).", "Together these used 87 vCPU-hours."]}}